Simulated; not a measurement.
{"material": "CuAl on 6H-SiC(0001)", "family": "contacts to silicon carbide", "design": {"semiconductor": "6H-SiC", "face": "(0001)", "contact": "CuAl"}, "name": "CuAl on 6H-SiC(0001)", "semiconductor": "6H-SiC", "semiconductor_face": "(0001)", "contact": "CuAl", "contact_structure": "relaxed from COD 9017528", "contact_space_group": "C2/m", "spin": "none, so any magnetic order is left out", "terminating_element": null, "segregated_element": null, "method": "Periodic cells of alternating semiconductor and contact, each with two interfaces and its own orientation of the contact, which takes the strain. The learned potential PET-MAD chose each cell's endings and arrangement. Our DFT code then relaxed all but the semiconductor's middle in r²SCAN (PAW, 480 eV). A barrier joins r²SCAN's Fermi level to the bulk's HSE06 band edges through the electrostatic potential in that middle, with spin–orbit coupling in the valence edge. It is the named face's, and the interface energy is the mean of that face's and the opposite one's. The interface energy is against the bulk semiconductor and the strained contact, whose strain energy is the learned potential's, at the chemical potentials given, which are in the middle of any range that is left free, and against the pure element for any added atoms. That with no reservoir has each cell at the potentials that favour it least, of those that the two crystals allow. A relaxation has settled once its forces are under 0.12 eV/Å and the next step promises under 0.03 eV, or once they are under 0.35 eV/Å and two steps have gained under 0.03 eV.", "check_against_measurements": {"summary": "This method failed its comparison with measurements on such contacts. Against 8 published barriers of cleanly laid or reacted contacts on bare 6H-SiC, it was 0.39 eV off (root mean square), and 0.18 eV too high on average. Seven more, on oxygen-covered 3C-SiC, were 0.71 eV too low. Over all 15, the difference between two contacts was 0.51 eV off, which is worse than the 0.41 eV of predicting none, and had the right sign in only 12 of 23 pairs that differ by 0.2 eV or more. Most compounds, and interface energies, are unchecked. The calculated gaps are 0.11 to 0.14 eV under the measured ones in Hara's thesis (Kyoto University). So these values are this method's, and aren't known to be a real contact's.", "properties": {}}, "notes": ["with one cell, the barrier is that of the arrangement found, and another search could give a different one", "on this polar face the barrier is rough, as the potential's slope in the semiconductor's middle is followed in a straight line to the face", "every interface is clean and at 0 K; the search lets the outer 3 to 4 Å of each crystal mix, which for a reactive metal can take up most or all of the contact, as that may be only 11 Å thick", "the search is short and can miss the lowest arrangement, and the barriers have no image lowering or band bending", "the k-mesh is shifted to leave out the zone's centre, so states at a band's very edge aren't sampled; a negative barrier means that the Fermi level lies in the band, and its size is rough", "VASP supplied the band edges' small steps from the k-mesh to the true extrema, and the spin–orbit shift", "the search could add or remove outer atoms, so the element that meets the contact needn't be the one that usually ends this face"], "electron_barrier_eV": 1.21, "hole_barrier_eV": 1.7, "hse06_band_gap_eV": 2.91, "interface_energy_J_per_m2": 1.99, "interface_energy_with_no_reservoir_J_per_m2": 2.14, "values_are": "means over the cells", "cells_without_a_result": 0, "barrier_standard_error_eV": 0.27, "barrier_standard_error_is": "from the 0.27 eV by which such a contact's cells usually scatter", "chemical_potentials_against_the_elements_eV": {"Si": -0.36, "C": -0.36, "Cu": -0.24, "Al": -0.24}, "cells": [{"contact_face": "(100)", "contact_strains_percent": [2.9, 0.1], "area_angstrom2": 57.4, "formula": "C63Al34Cu31Si64", "electron_barrier_eV": 1.21, "hole_barrier_eV": 1.7, "interface_energy_J_per_m2": 1.99, "rough_electron_barrier_at_the_opposite_face_eV": 2.09, "k_mesh": [4, 4, 1], "largest_force_eV_per_angstrom": 0.089, "relaxation_settled": true, "thickest_mixed_layer_angstrom": 0.0, "contact_atoms": 65, "contact_atoms_over_3.6_angstrom_from_the_semiconductors": 45, "structure_from_the_learned_potential": {"lattice_angstrom": [[-1.538, 7.993, 0.0], [-6.153, -5.329, 0.0], [1.057, -0.708, 39.564]], "species": ["Al", "Al", "Al", "Al", "Cu", "Cu", "Cu", "Cu", "Al", "Al", "Cu", "Cu", "Al", "Al", "Al", "Al", "C", "C", "C", "C", "C", "C", "C", "Si", "Si", "Si", "Si", "Si", "Si", "Si", "C", "C", "C", "C", "C", "C", "C", "Si", "Si", "Si", "Si", "Si", "Si", "Si", "C", "C", "C", "C", "C", "C", "C", "Si", "Si", "Si", "Si", "Si", "Si", "Si", "C", "C", "C", "C", "C", "C", "C", "Si", "Si", "Si", "Si", "Si", "Si", "Si", "C", "C", "C", "C", "C", "C", "C", "Si", "Si", "Si", "Si", "Si", "Si", "Si", "C", "C", "C", "C", "C", "C", "C", "Si", "Si", "Si", "Si", "Si", "Si", "Si", "C", "C", "C", "C", "C", "C", "C", "Si", "Si", "Si", "Si", "Si", "Si", "Si", "C", "C", "C", "C", "C", "C", "C", "Si", "Si", "Si", "Si", "Si", "Si", "Si", "C", "C", "C", "C", "C", "C", "C", "Si", "Si", "Si", "Si", "Si", "Si", "Si", "Al", "Al", "Si", "Cu", "Al", "Al", "Cu", "Cu", "Cu", "Cu", "Al", "Al", "Al", "Cu", "Cu", "Al", "Al", "Al", "Cu", "Cu", "Cu", "Cu", "Al", "Al", "Al", "Al", "Cu", "Cu", "Cu", "Cu", "Al", "Al", "Al", "Al", "Cu", "Cu", "Al", "Al", "Cu", "Cu", "Cu", "Cu", "Al", "Al", "Al", "Al", "Cu", "Cu", "Cu", "Cu"], "cartesian_positions_angstrom": [[-4.225, 1.132, -14.932], [-1.222, 3.639, -14.935], [-4.793, 4.734, -14.622], [-1.682, 7.333, -14.636], [-2.645, -0.673, -14.365], [-5.838, -3.526, -14.366], [-2.576, 5.229, -13.619], [-5.701, 2.648, -13.536], [-4.981, -1.148, -13.475], [-1.74, 1.055, -12.493], [-0.803, 3.435, -12.42], [-4.341, 0.952, -12.421], [-3.407, 3.31, -12.346], [-6.917, 0.735, -12.26], [-2.731, -1.814, -12.227], [-4.957, -3.514, -12.071], [-6.18, -1.824, -10.432], [-1.538, 0.866, -10.416], [-4.617, 0.885, -10.411], [-1.482, 6.222, -10.391], [-3.118, 3.546, -10.358], [-6.18, 3.614, -10.318], [-3.046, -1.783, -10.313], [-4.631, -0.891, -9.842], [-1.551, 4.429, -9.82], [-3.087, 1.757, -9.797], [-1.491, -0.887, -9.793], [-6.129, 1.809, -9.787], [-6.207, -3.558, -9.722], [-4.618, 4.443, -9.723], [-4.625, -0.896, -7.905], [-1.542, 4.437, -7.891], [-1.521, -0.889, -7.877], [-3.076, 1.768, -7.878], [-6.145, 1.788, -7.872], [-6.172, -3.551, -7.837], [-4.616, 4.441, -7.835], [-6.155, -0.001, -7.266], [-3.078, -0.01, -7.266], [-3.07, 5.33, -7.245], [-4.622, -2.66, -7.24], [-1.553, 2.669, -7.239], [-4.608, 2.659, -7.237], [-7.686, 2.662, -7.234], [-4.617, -2.662, -5.339], [-6.155, -0.0, -5.354], [-3.079, -0.004, -5.354], [-4.615, 2.661, -5.337], [0.0, -0.001, -5.336], [-1.544, 2.666, -5.338], [-3.074, 5.33, -5.342], [-6.155, -3.551, -4.724], [-1.537, 4.442, -4.724], [-4.617, -0.886, -4.727], [-6.153, 1.773, -4.724], [-1.54, -0.888, -4.725], [-3.078, 1.773, -4.725], [-4.614, 4.44, -4.726], [-6.153, -3.553, -2.831], [-1.538, 4.441, -2.831], [-4.615, -0.888, -2.831], [-6.153, 1.776, -2.831], [-1.538, -0.888, -2.831], [-3.077, 1.776, -2.831], [-4.615, 4.441, -2.831], [-1.538, 0.888, -2.204], [-3.077, 3.553, -2.204], [-6.153, -1.776, -2.204], [-1.538, 6.217, -2.204], [-3.077, -1.776, -2.204], [-4.615, 0.888, -2.204], [-6.153, 3.553, -2.204], [-1.538, 0.888, -0.317], [-3.077, 3.553, -0.317], [-6.153, -1.776, -0.317], [-1.538, 6.217, -0.317], [-3.077, -1.776, -0.317], [-4.615, 0.888, -0.317], [-6.153, 3.553, -0.317], [-4.615, -2.664, 0.314], [-6.153, 0.0, 0.314], [-3.077, 0.0, 0.314], [-4.615, 2.664, 0.314], [0.0, 0.0, 0.314], [-1.538, 2.664, 0.314], [-3.077, 5.329, 0.314], [-4.615, -2.664, 2.206], [-6.153, 0.0, 2.206], [-3.077, 0.0, 2.206], [-4.615, 2.664, 2.206], [0.0, 0.0, 2.206], [-1.538, 2.664, 2.206], [-3.077, 5.329, 2.206], [-1.538, 0.888, 2.831], [-3.077, 3.553, 2.831], [-6.153, -1.776, 2.831], [-1.538, 6.217, 2.831], [-3.077, -1.776, 2.831], [-4.615, 0.888, 2.831], [-6.153, 3.553, 2.831], [-1.538, 0.889, 4.723], [-3.077, 3.552, 4.72], [-6.152, -1.775, 4.718], [-1.538, 6.218, 4.721], [-3.078, -1.779, 4.721], [-4.613, 0.891, 4.723], [-6.155, 3.552, 4.722], [-6.154, -3.55, 5.348], [-1.538, 4.44, 5.342], [-4.615, -0.886, 5.346], [-6.153, 1.777, 5.35], [-1.541, -0.889, 5.347], [-3.075, 1.779, 5.354], [-4.615, 4.437, 5.349], [-1.539, 4.437, 7.226], [-4.618, -0.881, 7.233], [-1.545, -0.89, 7.236], [-6.149, -3.544, 7.238], [-4.612, 4.432, 7.242], [-6.156, 1.777, 7.242], [-3.071, 1.784, 7.251], [-0.009, 0.006, 7.856], [-3.071, 5.32, 7.863], [-4.603, -2.656, 7.862], [-6.166, -0.004, 7.863], [-3.082, 0.007, 7.869], [-1.528, 2.674, 7.883], [-4.615, 2.657, 7.887], [-0.026, 0.009, 9.744], [-4.58, -2.643, 9.745], [-3.066, 5.306, 9.75], [-6.186, -0.012, 9.753], [-3.091, 0.012, 9.761], [-1.506, 2.676, 9.792], [-4.624, 2.633, 9.807], [-1.567, -0.899, 10.376], [-6.206, 1.76, 10.366], [-6.097, -3.551, 10.408], [-4.633, -0.863, 10.409], [-4.606, 4.426, 10.415], [-3.037, 1.773, 10.45], [-1.548, 4.438, 10.476], [-4.944, -3.803, 12.652], [-3.225, 6.527, 12.763], [-6.731, 1.511, 12.701], [-4.003, 4.092, 12.706], [-5.039, -0.538, 12.874], [-2.362, 2.07, 12.889], [-1.496, 4.541, 13.114], [-4.7, 1.904, 13.896], [-0.614, 0.434, 13.984], [-3.693, -2.192, 14.083], [-6.308, -2.356, 14.692], [-3.146, 0.226, 14.822], [-3.511, 3.823, 15.101], [-6.142, 3.748, 15.304], [-3.055, 6.337, 15.36], [-6.695, 1.214, 15.29], [-3.804, -2.094, 16.406], [-0.743, 0.588, 16.346], [-4.57, 1.898, 16.382], [-1.469, 4.524, 16.3], [-2.999, 0.091, 17.434], [-6.09, -2.566, 17.398], [-5.543, -0.095, 17.549], [-2.474, 2.594, 17.525], [-2.9, 6.194, 17.891], [-6.005, 3.535, 17.875], [-3.895, -1.992, 18.764], [-0.815, 0.676, 18.73], [-4.51, 1.83, 18.856], [-1.424, 4.481, 18.856], [-7.024, 1.62, 19.713], [-3.944, 4.281, 19.711], [-2.847, -0.085, 20.082], [-5.927, -2.755, 20.069], [-5.392, -0.26, 20.181], [-2.311, 2.396, 20.157], [-4.599, 1.936, 21.229], [-1.52, 4.592, 21.227], [-3.828, -2.066, 21.259], [-0.746, 0.592, 21.24], [-3.81, 4.131, 22.292], [-6.886, 1.462, 22.282], [-6.374, 3.95, 22.478], [-3.26, 6.639, 22.48], [-2.167, 2.225, 22.747], [-5.247, -0.414, 22.793], [-4.728, 2.083, 23.584], [-1.63, 4.704, 23.566], [-3.759, -2.137, 23.734], [-0.699, 0.537, 23.819]]}, "structure_relaxed_in_r2scan": {"lattice_angstrom": [[-1.538, 7.993, 0.0], [-6.153, -5.329, 0.0], [1.069, -0.731, 39.555]], "species": ["Al", "Al", "Al", "Al", "Cu", "Cu", "Cu", "Cu", "Al", "Al", "Cu", "Cu", "Al", "Al", "Al", "Al", "C", "C", "C", "C", "C", "C", "C", "Si", "Si", "Si", "Si", "Si", "Si", "Si", "C", "C", "C", "C", "C", "C", "C", "Si", "Si", "Si", "Si", "Si", "Si", "Si", "C", "C", "C", "C", "C", "C", "C", "Si", "Si", "Si", "Si", "Si", "Si", "Si", "C", "C", "C", "C", "C", "C", "C", "Si", "Si", "Si", "Si", "Si", "Si", "Si", "C", "C", "C", "C", "C", "C", "C", "Si", "Si", "Si", "Si", "Si", "Si", "Si", "C", "C", "C", "C", "C", "C", "C", "Si", "Si", "Si", "Si", "Si", "Si", "Si", "C", "C", "C", "C", "C", "C", "C", "Si", "Si", "Si", "Si", "Si", "Si", "Si", "C", "C", "C", "C", "C", "C", "C", "Si", "Si", "Si", "Si", "Si", "Si", "Si", "C", "C", "C", "C", "C", "C", "C", "Si", "Si", "Si", "Si", "Si", "Si", "Si", "Al", "Al", "Si", "Cu", "Al", "Al", "Cu", "Cu", "Cu", "Cu", "Al", "Al", "Al", "Cu", "Cu", "Al", "Al", "Al", "Cu", "Cu", "Cu", "Cu", "Al", "Al", "Al", "Al", "Cu", "Cu", "Cu", "Cu", "Al", "Al", "Al", "Al", "Cu", "Cu", "Al", "Al", "Cu", "Cu", "Cu", "Cu", "Al", "Al", "Al", "Al", "Cu", "Cu", "Cu", "Cu"], "cartesian_positions_angstrom": [[-4.235, 1.151, -14.918], [-1.208, 3.658, -14.966], [-4.808, 4.779, -14.58], [-1.683, 7.347, -14.616], [-2.625, -0.661, -14.397], [-5.845, -3.525, -14.327], [-2.563, 5.226, -13.622], [-5.697, 2.672, -13.502], [-4.969, -1.117, -13.511], [-1.735, 1.078, -12.474], [-0.811, 3.466, -12.462], [-4.361, 0.958, -12.414], [-3.405, 3.339, -12.308], [-6.944, 0.753, -12.227], [-2.698, -1.722, -12.221], [-4.968, -3.404, -12.002], [-6.174, -1.843, -10.438], [-1.537, 0.856, -10.419], [-4.617, 0.88, -10.397], [-1.486, 6.215, -10.374], [-3.117, 3.539, -10.346], [-6.176, 3.6, -10.321], [-3.058, -1.794, -10.322], [-4.634, -0.894, -9.822], [-1.547, 4.419, -9.805], [-3.087, 1.752, -9.786], [-1.492, -0.896, -9.777], [-6.13, 1.798, -9.771], [-6.209, -3.573, -9.709], [-4.613, 4.433, -9.712], [-4.626, -0.902, -7.9], [-1.536, 4.43, -7.89], [-1.525, -0.895, -7.877], [-3.073, 1.761, -7.876], [-6.143, 1.784, -7.869], [-6.169, -3.559, -7.839], [-4.616, 4.437, -7.836], [-6.154, -0.005, -7.259], [-3.078, -0.014, -7.259], [-3.068, 5.324, -7.242], [-4.621, -2.666, -7.237], [-1.55, 2.663, -7.234], [-4.607, 2.656, -7.234], [-7.688, 2.656, -7.231], [-4.618, -2.665, -5.342], [-6.153, -0.003, -5.353], [-3.077, -0.008, -5.354], [-4.612, 2.659, -5.34], [0.001, -0.004, -5.339], [-1.543, 2.663, -5.34], [-3.072, 5.326, -5.345], [-6.155, -3.554, -4.721], [-1.537, 4.439, -4.722], [-4.616, -0.89, -4.724], [-6.152, 1.772, -4.722], [-1.539, -0.892, -4.723], [-3.077, 1.77, -4.722], [-4.614, 4.439, -4.723], [-6.153, -3.553, -2.831], [-1.538, 4.441, -2.831], [-4.615, -0.888, -2.831], [-6.153, 1.776, -2.831], [-1.538, -0.888, -2.831], [-3.077, 1.776, -2.831], [-4.615, 4.441, -2.831], [-1.538, 0.888, -2.204], [-3.077, 3.553, -2.204], [-6.153, -1.776, -2.204], [-1.538, 6.217, -2.204], [-3.077, -1.776, -2.204], [-4.615, 0.888, -2.204], [-6.153, 3.553, -2.204], [-1.538, 0.888, -0.317], [-3.077, 3.553, -0.317], [-6.153, -1.776, -0.317], [-1.538, 6.217, -0.317], [-3.077, -1.776, -0.317], [-4.615, 0.888, -0.317], [-6.153, 3.553, -0.317], [-4.615, -2.664, 0.314], [-6.153, 0.0, 0.314], [-3.077, 0.0, 0.314], [-4.615, 2.664, 0.314], [0.0, 0.0, 0.314], [-1.538, 2.664, 0.314], [-3.077, 5.329, 0.314], [-4.615, -2.664, 2.206], [-6.153, 0.0, 2.206], [-3.077, 0.0, 2.206], [-4.615, 2.664, 2.206], [0.0, 0.0, 2.206], [-1.538, 2.664, 2.206], [-3.077, 5.329, 2.206], [-1.538, 0.888, 2.831], [-3.077, 3.553, 2.831], [-6.153, -1.776, 2.831], [-1.538, 6.217, 2.831], [-3.077, -1.776, 2.831], [-4.615, 0.888, 2.831], [-6.153, 3.553, 2.831], [-1.536, 0.887, 4.728], [-3.074, 3.55, 4.722], [-6.15, -1.778, 4.722], [-1.535, 6.216, 4.725], [-3.075, -1.781, 4.726], [-4.611, 0.888, 4.726], [-6.151, 3.551, 4.725], [-6.149, -3.553, 5.347], [-1.536, 4.436, 5.34], [-4.612, -0.889, 5.344], [-6.149, 1.775, 5.348], [-1.537, -0.892, 5.345], [-3.072, 1.777, 5.351], [-4.611, 4.434, 5.348], [-1.533, 4.431, 7.23], [-4.612, -0.888, 7.237], [-1.539, -0.896, 7.24], [-6.14, -3.552, 7.245], [-4.605, 4.426, 7.247], [-6.149, 1.771, 7.246], [-3.064, 1.776, 7.254], [-0.002, -0.003, 7.856], [-3.064, 5.314, 7.861], [-4.593, -2.662, 7.865], [-6.158, -0.012, 7.857], [-3.075, -0.001, 7.87], [-1.52, 2.665, 7.878], [-4.607, 2.648, 7.888], [-0.014, -0.004, 9.754], [-4.566, -2.652, 9.763], [-3.057, 5.298, 9.761], [-6.17, -0.021, 9.757], [-3.077, -0.002, 9.769], [-1.496, 2.66, 9.796], [-4.608, 2.624, 9.819], [-1.557, -0.91, 10.377], [-6.188, 1.748, 10.353], [-6.088, -3.559, 10.396], [-4.619, -0.871, 10.41], [-4.59, 4.413, 10.421], [-3.023, 1.752, 10.454], [-1.535, 4.424, 10.446], [-5.009, -3.781, 12.65], [-3.21, 6.528, 12.763], [-6.723, 1.524, 12.694], [-4.069, 4.112, 12.715], [-5.061, -0.513, 12.879], [-2.425, 2.089, 12.876], [-1.507, 4.54, 13.067], [-4.726, 1.928, 13.907], [-0.648, 0.444, 13.974], [-3.717, -2.168, 14.057], [-6.328, -2.355, 14.681], [-3.159, 0.236, 14.815], [-3.513, 3.812, 15.091], [-6.129, 3.754, 15.292], [-3.06, 6.323, 15.339], [-6.711, 1.238, 15.29], [-3.81, -2.082, 16.402], [-0.746, 0.587, 16.342], [-4.582, 1.903, 16.391], [-1.482, 4.532, 16.288], [-3.022, 0.115, 17.427], [-6.108, -2.54, 17.378], [-5.556, -0.082, 17.56], [-2.487, 2.61, 17.528], [-2.912, 6.209, 17.886], [-6.009, 3.557, 17.87], [-3.889, -1.983, 18.77], [-0.811, 0.67, 18.716], [-4.524, 1.839, 18.856], [-1.434, 4.485, 18.858], [-7.02, 1.621, 19.696], [-3.942, 4.271, 19.694], [-2.852, -0.073, 20.08], [-5.916, -2.765, 20.044], [-5.385, -0.262, 20.188], [-2.29, 2.383, 20.169], [-4.602, 1.943, 21.234], [-1.522, 4.596, 21.237], [-3.831, -2.066, 21.244], [-0.749, 0.596, 21.224], [-3.833, 4.149, 22.28], [-6.912, 1.497, 22.282], [-6.394, 3.966, 22.486], [-3.264, 6.645, 22.482], [-2.172, 2.244, 22.769], [-5.263, -0.384, 22.79], [-4.738, 2.109, 23.602], [-1.628, 4.699, 23.57], [-3.774, -2.127, 23.701], [-0.703, 0.54, 23.812]]}}], "notes_on_the_results": {"notes": ["the search could add or remove atoms at the chemical potentials given, as if from a reservoir, and the interface energy includes what that gained; had the two crystals been their only source, with pure elements left over, the same cells would give 2.14 J/m², or less if those elements reacted in turn"]}, "run_times": ["structure search with the learned potential PET-MAD (192 atoms): 643 s on 16 vCPUs (Intel Xeon).", "r²SCAN relaxation in our DFT code (192 atoms): 198 s on 16 vCPUs (Intel Xeon).", "r²SCAN single point in our DFT code (192 atoms): 778 s on 16 vCPUs (AMD EPYC)."]}